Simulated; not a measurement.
{"formula": "RbSmMo2O8", "space_group": "Pbcn", "property": "point defect", "of": {"defect": "Mo vacancy"}, "method": {"name": "r²SCAN supercell at one k-point, searched from several starting structures in PBEsol, corrected for its size, and set against HSE06's band edges", "program": "VASP 6.6.1, with our DFT code for the band edges and the permittivity, and pydefect 0.10.1 for the correction"}, "notes": ["Each charge's spin was chosen at a k-point that splits degenerate levels, and in PBEsol unless another came close there, so a higher one may be the true one. Only the nearest neighbours are listed, so longer bonds may be left out.", "The remaining notes are on the crystal's structure and ground state.", "Sm is calculated as trivalent, with its 4f electrons held in the core, so their moment and levels are left out. Its PAW file is pslibrary's, regenerated with an added f projector that was set by agreement with VASP.", "Sm's empty 4f level may really lie below the conduction band, and narrow the gap.", "The gap in r²SCAN is usually too narrow, unless a real 4f level lies inside it."], "caution": "Some of these results are doubtful; see the notes after them.", "values": {"stable_charges": null, "transition_levels": null, "formation_energy_with_fermi_level_at_valence_band_top_eV": null, "formation_energy_with_fermi_level_in_mid_gap_eV": null}, "structure": {"cell": {"a": 5.142, "b": 19.161, "c": 8.147}, "sites": [["Rb", "4c", 0, 0.2282, 0.25], ["Sm", "4c", 0, 0.9945, 0.25], ["Mo", "8d", 0.0208, 0.4011, 0.5134], ["O", "8d", 0.1017, 0.3174, 0.9783], ["O", "8d", 0.2253, 0.4037, 0.3393], ["O", "8d", 0.2473, 0.4641, 0.0019], ["O", "8d", 0.2369, 0.41, 0.6834]], "relaxed_in": "r²SCAN", "starting_structure": "a measured one from the Crystallography Open Database"}, "ground_state": {"method": "r²SCAN", "program": "our DFT code", "energy_above_hull_meV_per_atom": 0, "magnetic_order_without_4f_moments": "none"}, "notes_on_the_results": {"notes": ["Charges from +2 to −6 were calculated, in a supercell of 96 atoms whose images lie 9.6 Å apart. There, at one mean-value k-point, away from Γ, VASP relaxed 67 defect structures with PBEsol, and then, with r²SCAN, the best at each charge that the defect held. A relaxation stops, often at its first step in the second functional, once it is predicted to gain under 4 meV more in the first or 8 meV in the second, and that gain is counted. One that runs out of steps may have up to 50 meV left. The size correction (after Kumagai and Oba) uses a static permittivity taken as 6.3 to 10.8 by axis. In our DFT code's perturbation theory with r²SCAN a polar vibration is too near zero in frequency to fix the permittivity, and that vibration is taken as real and very soft.", "The band edges are HSE06's, by our DFT code, 5.1 eV apart. Aligned by the mean electrostatic potential, HSE06's valence-band top lies 0.71 eV below r²SCAN's, and its conduction-band bottom 0.36 eV above r²SCAN's, whose gap is 4.03 eV with the supercell's settings. The 4f electrons of Sm are held in the core, so any band edge, level or trapping that they would bring is left out. Unless it is said below, a deep level stays put while those edges move, so its depth changes by that edge's shift.", "The defect's levels aren't settled, since at a charge of +2, −2 and −6 a run didn't finish or didn't settle, and at a charge of −4 the whole cell rearranged.", "The study goes on without counting those runs of the defect, so none of the numbers below is settled. That leaves no calculated state at a charge of +2 and −6, though one there may be stable. It may lie far lower, so any formation energy below may be far too high, and any charge beyond those that were calculated is a guess. As the Fermi level rises through the gap, the defect's charge goes from +1 to 0, then −1, then −3, then −5. (+1/0) lies 2.25 eV above the valence-band top and 2.86 eV below the conduction-band bottom. (0/−1) lies 2.74 eV above the valence-band top and 2.37 eV below the conduction-band bottom. (−1/−3) lies 3.59 eV above the valence-band top and 1.51 eV below the conduction-band bottom. It takes more than one electron at once (negative U), and there the charge −2 lies 0.41 eV higher. (−3/−5) lies 4.08 eV above the valence-band top and 1.03 eV below the conduction-band bottom. It takes more than one electron at once (negative U), and there the charge −4 lies 0.42 eV higher. At a charge of −5 the electron has a wide orbital made of the band's own states, so that electron's energy is counted from the conduction-band bottom, and moves with it from r²SCAN to HSE06.", "At a charge of −5, with one unpaired electron and 77% of the atoms' spin on four Mo, one Rb atom nearby moves 3.1 Å towards the site, and then has 6 O at 2.65 to 3.22 Å, while one other Rb atom moves 2.9 Å towards the site, and two O have formed a bond of 1.47 Å. At a charge of −3, with one unpaired electron and 95% of the atoms' spin on two O, one Rb atom nearby moves 3.1 Å towards the site, and then has 7 O at 2.74 to 3.32 Å, while one other Rb atom moves 2.8 Å towards the site, and two O have formed a bond of 1.34 Å. At a charge of −1, with one unpaired electron and 97% of the atoms' spin on three O, one O atom nearby moves 1.7 Å, into the empty site, and then has 2 O at 1.35 Å. At a charge of 0, with two unpaired electrons and 97% of the atoms' spin on four O, one O atom nearby moves 1.9 Å, and then has 1 O at 1.35 Å, and 4 atoms have between them formed 2 O–O bonds of 1.35 Å. At a charge of +1, with one unpaired electron and 79% of the atoms' spin on two O, one O atom nearby moves 2.1 Å, into the empty site, and then has 1 O at 1.26 Å, while 2 other O atoms move 1.1 to 1.4 Å, and 4 atoms have between them formed 2 O–O bonds of 1.26 to 1.31 Å.", "Formation energy, not settled: 5.49 eV with the Fermi level in mid-gap (3.24 eV at the valence-band top and −1.96 eV at the conduction-band bottom), under the conditions of growth that favour the defect most, with a chemical potential, counted from the element at 0 K, of −6.04 eV for Mo, in equilibrium with O₂ gas at 1000 K and 1 bar, solid Rb₂MoO₄ from the Materials Project and solid Sm₂MoO₆ from the Materials Project. Under the conditions that favour it least, it costs 5.65 eV more. Where the energy is below zero, the defect would form until it had moved the Fermi level.", "At a charge of −1 the defect can capture a hole from the valence-band top, which frees 2.74 eV. Its luminescence isn't settled, since its levels aren't, so these numbers are only for information. The atoms then rearrange, by 14.1 amu^½ Å in mass-weighted distance, and give 1.61 eV to phonons, so the emission peaks at 1.13 eV. Of that relaxation, 0.21 eV is the correction for the cell's size, mostly for the ions' polarisation beyond it. The motion and its forces are only those within the cell. An atom moves by 1.5 Å or more, so that distance is too long if a like site lies nearer. By the forces that set off that motion, the phonons' mean energy is 30 meV, and so the Huang–Rhys factor is 53. That makes the band 0.52 eV wide at half its height in the cold, and 0.72 eV at 300 K. The two states' parabolas cross 0.20 eV up, which is the classical barrier to capture without light. Any error in HSE06's gap passes into these energies.", "At a charge of +2, −2, −4 and −6 at least one starting structure didn't settle, or rearranged the whole cell, and is left out. At a charge of −4 or above, the vacancy's holes can bond the anions around it in many ways. So further starting structures brought those anions together, or moved one towards the empty site. The most promising new structures, if any, were also relaxed in r²SCAN, and count where it finds them clearly lower. A still lower one isn't ruled out. At a charge of −5 the correction for the cell's size is 1.0 eV. It takes the charge as a point, and hasn't been tested here at so high a charge, so what rests on that state is less sure than usual.", "These further numbers aren't settled. Another state at a charge of −4 isn't counted, since the whole cell rearranged. If it is counted, then by r²SCAN's own states, at +1, 0, −1, −2, −3, −4 and −5, (−1/−4) lies 1.88 eV below the conduction-band bottom.", "The remaining notes are on the crystal's structure and ground state.", "Learned potentials relaxed some other structures of this formula and put them higher, and DFT didn't calculate them, so one may still be lower."], "on_the_method": {"known_error": "This sort of defect wasn't checked systematically, but donors' levels deeper than 0.1 eV were 0.4 eV from measured ones on average, and anion vacancies' 0.6 eV; formation energies were 0.5 eV off for Schottky and Frenkel pairs, nearly all in halides, and a like calculation of neutral oxygen vacancies was 0.8 eV off."}}, "run_times": {"this_property": ["Our DFT code, r²SCAN single point (48 atoms, 12 k-points): 25 s on 4 vCPUs (Intel Xeon).", "Our DFT code, HSE06 single point with band energies (48 atoms, 8 k-points, bands at 1 k-point): 2.6 min on 32 vCPUs (Intel Xeon).", "Our DFT code, r²SCAN single point with band energies (48 atoms, 24 k-points, bands at 4 k-points): 14 s on 16 vCPUs (AMD EPYC).", "Our DFT code, r²SCAN DFPT Γ-point phonons, permittivity and Born charges with their ground state (48 atoms, 12 k-points): 37 min on 16 vCPUs (Intel Xeon).", "pydefect, finite-size charge corrections, 52 runs: 2 to 4 s each on 4 vCPUs, summing to 2.4 min.", "Its runs, timed or not, include those on the perfect crystal, and any on an element, but not those behind its hull of competing phases."]}}